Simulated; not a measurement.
{"formula": "TeSe4", "space_group": "Cc", "property": "quasiparticle band gap", "method": {"name": "G₀W₀ from r²SCAN, without phonons or spin–orbit coupling, but for the values that name the coupling", "program": "dft", "known_error": "In our tests on 16 semiconductors with heavy atoms, none an oxide, G₀W₀ from r²SCAN missed the measured band gap by 0.2 eV on average without spin–orbit coupling, and by 0.13 with it."}, "notes": ["For the gap with spin–orbit coupling, each band edge is moved as the coupling moves it in r²SCAN.", "The DFT code gives the quasiparticle levels, and our own scripts extrapolate them in plane waves and k-points and interpolate them onto a denser mesh of k-points.", "Coordinates of k are in the reciprocal axes of the conventional cell."], "values": {"band_gap_eV": 1.3, "gap_type": "indirect", "valence_top_at": "zone-boundary point k = (0.5, 0.5, 0)", "conduction_bottom_at": "near k = (1, 0.13, 0)", "least_direct_gap_eV": 1.42, "least_direct_gap_at": "near k = (1, 0.4, 0)", "numerical_error_eV": 0.06, "quasiparticle_weight_at_valence_top": 0.72, "quasiparticle_weight_at_conduction_bottom": 0.73, "gap_between_the_same_states_in_r²SCAN_eV": 0.82, "gap_between_the_same_states_with_bare_exchange_eV": 5.6, "band_gap_with_spin_orbit_eV": 1.21, "valence_top_with_spin_orbit_at": "near k = (0.71, 0.42, −0.02)", "least_direct_gap_with_spin_orbit_eV": 1.29}, "measured": ["Measured on Te0.2Se0.8 (alloy, P3121): band gap 1.53 eV (film, transmittance and reflectance).", "Measured on Se80Te20 (amorphous): optical gap 1.48 eV (film, 298 K, Tauc plot)."], "structure": {"cell": {"a": 14.878, "b": 4.822, "c": 10.174, "beta": 118.16}, "sites": [["Te", "4a", 0, 0.2116, 0], ["Se", "4a", 0.0762, 0.4433, 0.7494], ["Se", "4a", 0.1505, 0.1501, 0.6499], ["Se", "4a", 0.3561, 0.4734, 0.5494], ["Se", "4a", 0.3942, 0.305, 0.7836]], "relaxed_in": "r²SCAN+rVV10", "starting_structure": "a calculated one from the Alexandria database"}, "ground_state": {"method": "r²SCAN+rVV10", "program": "dft", "energy_above_hull_meV_per_atom": 117, "band_gap_eV": 0.8, "band_gap_with_spin_orbit_eV": 0.71, "magnetic_order": "none"}, "notes_on_the_results": {"notes": ["G₀W₀ starts from r²SCAN without rVV10, whose gap on this structure is 0.82 eV.", "On 24 k-points, with the screening and the empty bands cut off at 100 eV, G₀W₀'s gap is an unconverged 1.25 eV. Extrapolating the mesh, from 12 and 24 points, changes that by 0.00 eV. Extrapolating the basis, by runs with harder PAW files and cutoffs of up to 260 eV on a coarser mesh, and by a remainder that is fitted to higher cutoffs in small cells, changes it by +0.05 eV. An edge lies between the mesh's points, where the correction is interpolated. The numerical error is about ±0.06 eV, mostly from the basis."]}, "run_times": {"this_property": ["G₀W₀@r²SCAN quasiparticle energies with their ground state, 3 runs (10 atoms): from 14 s (4 k-points, 811 bands, 100 eV screening cutoff) to 55 s (12 k-points, 811 bands, 100 eV screening cutoff) on 4 vCPUs (AMD EPYC), summing to 1.7 min.", "G₀W₀@r²SCAN quasiparticle energies with their ground state, 2 runs (10 atoms): 26 s (4 k-points, 1,628 bands, 165 eV screening cutoff) and 51 s (24 k-points, 811 bands, 100 eV screening cutoff) on 16 vCPUs (AMD EPYC).", "G₀W₀@r²SCAN quasiparticle energies with their ground state (10 atoms, 4 k-points, 3,143 bands, 260 eV screening cutoff): 86 s on 60 vCPUs (Intel Xeon).", "r²SCAN+rVV10 single point with band energies, 2 runs (10 atoms, 81 k-points): 14 s (bands at 3 k-points) and 17 s (bands at 8 k-points) on 4 vCPUs (AMD EPYC).", "r²SCAN single point, 2 runs (10 atoms): 11 s (36 k-points) and 24 s (120 k-points) on 4 vCPUs (AMD EPYC).", "r²SCAN single point with band energies, 2 runs (10 atoms, 81 k-points): 11 s (bands at 51 k-points) and 23 s (bands at 113 k-points) on 16 vCPUs (AMD EPYC).", "r²SCAN+SOC single point with band energies (10 atoms, 48 k-points, with a search for the band edges over many further k-points): 33 s on 16 vCPUs (AMD EPYC).", "r²SCAN single point with band energies (10 atoms, 81 k-points, bands at 3 k-points): 13 s on 4 vCPUs (AMD EPYC).", "Together these used 2.3 vCPU-hours."]}}